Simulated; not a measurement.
{"formula": "La2MgSb4", "space_group": "P-4m2", "property": "Mössbauer parameters", "of": {"nucleus": "121Sb"}, "method": {"name": "r²SCAN+rVV10", "program": "dft", "known_error": "In our tests its isomer shifts missed 16 measured ones by 0.5 mm/s on average, and its quadrupole couplings missed 83 measured ones of various elements, three of them Sb's, by 10% in the median."}, "notes": ["The parameters are for atoms at rest. Velocities are for the γ ray of 37.13 keV. The coupling is eQVzz, for the ground level's tabulated quadrupole moment Q of −543 mb (Stone, IAEA, INDC(NDS)-0833, 2021). A site's number counts its element's sites in the structure's order.", "The isomer shift is against InSb, from the density at the nucleus by a straight line that is fitted to the measured shifts of 16 sites. In our tests that line put InSb itself at +0.47 mm/s, and not at zero. How well it ranks similar crystals hasn't been tested.", "Spin–orbit coupling is left out, which can move the gradients at and beside Sb. In our tests it moved some heavy elements' by next to nothing, and Bi's in Bi₂Se₃ by over half."], "values": {"sites": {"Sb1": {"isomer_shift_mm_per_s": -1.02, "quadrupole_coupling_mm_per_s": 20.41, "Vzz_1e21_V_per_m2": -46.5, "asymmetry": 0, "Vzz_axis": "along c"}, "Sb2": {"isomer_shift_mm_per_s": -1.07, "quadrupole_coupling_mm_per_s": 20.12, "Vzz_1e21_V_per_m2": -45.9, "asymmetry": 0, "Vzz_axis": "along c"}, "Sb3": {"isomer_shift_mm_per_s": 1.19, "quadrupole_coupling_mm_per_s": 2.49, "Vzz_1e21_V_per_m2": -5.68, "asymmetry": 0.74, "Vzz_axis": "at right angles to c"}}, "mean_isomer_shift_mm_per_s": 0.07}, "structure": {"cell": {"a": 4.334, "c": 11.385}, "sites": [["La", "2g", 0, 0.5, 0.2667], ["Mg", "1a", 0, 0, 0], ["Sb", "1c", 0.5, 0.5, 0.5], ["Sb", "1d", 0, 0, 0.5], ["Sb", "2g", 0, 0.5, 0.8368]], "relaxed_in": "r²SCAN+rVV10", "starting_structure": "a calculated one, made by putting other elements into a structure from the Materials Project or the Crystallography Open Database and relaxing it with the learned potential PET-OMat"}, "ground_state": {"method": "r²SCAN+rVV10", "program": "dft", "energy_above_hull_meV_per_atom": 30, "magnetic_order": "none"}, "notes_on_the_results": {"notes": ["By Löwdin's projections, Sb1's valence shell holds 1.66 s and 3.39 p electrons, of which the p orbital along the axis of Vzz holds 1.43 electrons, and the two across it 0.98 each on average; Sb2's valence shell holds 1.66 s and 3.37 p electrons, of which the p orbital along the axis of Vzz holds 1.42 electrons, and the two across it 0.97 each on average; Sb3's valence shell holds 1.62 s and 4.19 p electrons, of which the p orbital along the axis of Vzz holds 1.37 electrons, and the two across it 1.41 each on average. These counts move charge from anions to cations, so they compare only between sites with like neighbours, and to about 0.03 electron. In our tests such counts followed large changes of a gradient, but not always those of about 10%. In a few test crystals an s electron was worth about −19 mm/s of shift, and a p electron +1."]}, "run_times": {"this_property": ["r²SCAN+rVV10 single point with electric field gradients, 2 runs (7 atoms): 13 s (864 k-points) and 21 s (1,960 k-points) on 16 vCPUs (AMD EPYC).", "r²SCAN+rVV10 single point (7 atoms, 384 k-points): 25 s on 4 vCPUs (AMD EPYC).", "Together these used 11 vCPU-minutes."]}}